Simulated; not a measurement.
{"property": "capture of carriers at a defect's level", "host": "crystalline InGaZnO₄, with Ga and Zn ordered in rows", "formula": "InGaZnO4", "space_group": "P2/m", "defect": "S on a site of O", "symbol": "S_O", "level": "(+1/0)", "lies_on": "site 2 of O's 4 kinds (1 Ga and 3 In at a mean 2.15 Å in the crystal)", "method": "Every value is calculated by DFT, and not measured, in our plane-wave PAW DFT code. Each is under its method's name: the screened hybrid HSE06; DD-r²SCAN, which is r²SCAN with a share of 1/ε∞ = 0.247 of unscreened exact exchange; the middle-range hybrid HISS; or plain r²SCAN, whose gap is too narrow. The cell has 168 sites, on r²SCAN's lattice, with one mean-value k-point and smooth cutoffs centred on 510 eV (HSE06 and HISS) and 540 eV (DD-r²SCAN and r²SCAN). Each charge's start came from a search of many sites, shapes and spins in r²SCAN and HSE06. HSE06 relaxed those starts. To find two states that a downhill path joins, one charge's structure is then given the other charge and relaxed. Each method relaxed both states at those spins, and followed each along the line through the minima, with closed shells kept unpolarised. Lower electronic states were searched for at both minima's structures, and not at the other points. The points take a looser SCF tolerance than the default, which moved a test's energy by under 0.2 meV. Where the carrier leaves its orbital on the defect, the difference of the two curves is extended as a straight line. Levels have Kumagai and Oba's correction (Phys. Rev. B 89, 195205), and count from that method's own band edges. The ions beyond the cell are added, as a second vibration that a point charge displaces, to the relaxation energies, Huang–Rhys factors, light, barriers and cross-sections. Cross-sections follow Alkauskas, Yan and Van de Walle (Phys. Rev. B 90, 075202), on each method's anharmonic curves. All take HSE06's electron–phonon coupling with the bands within 26 meV of the edge, uncorrected for the cell's charge, and a point charge's Sommerfeld factor at HSE06's harmonic mean mass. That analysis is by our own code. There is no spin–orbit coupling, dispersion term, vibrational entropy or narrowing of the gap by vibrations.", "lab_check": {"result": "This kind missed most of the marks that were set before it was compared with measurements. Only its levels passed. The figures are HSE06's, mostly for Si, Ge and GaN, and no gate oxide or silicon nitride was checked.", "levels": "Passed in HSE06 and DD-r²SCAN, and missed in the other two. 55 of 57 were found, and missed by 0.13 eV on average (10% of the gap), and by up to 0.67. DD-r²SCAN's missed by 0.13, HISS's by 0.18 and r²SCAN's by 0.28. Differences within a host missed by 0.14 eV, which is 90% of their mean size, though those over 0.2 eV had the right sign in 93% of pairs. The only three in oxides (Ga₂O₃ and ZnO) were all about 0.4 eV too shallow (34 to 71% of their depth). HSE06's gaps of GaN and AlN are 8% too narrow, and the other hybrids' 5 to 16% too wide. Oxides' gaps may be further off.", "relaxation_energies": "Missed. 20 were too large by 0.17 eV on average (53% of the measured mean), as an offset and not a factor, and the other hybrids' were larger still. In GaN about 0.07 eV of that comes from how the measured ones are defined. Changes within a host were good to 28%, and those over 0.1 eV had the right sign in 96% of pairs. Ten phonon energies were 37% too low, largely as they leave out the ions beyond the cell.", "light": "Missed. All 16 energies were too low, by 0.45 eV on average (17%; DD-r²SCAN's missed by 12% and HISS's by 11%) and by up to 1.3 in ZnO, though changes over 0.2 eV within a host all had the right sign. Ten widths in GaN were within 11% on average, but their order was unreliable.", "cross_sections": "Missed badly. 30 of 44 got a value. The 16 that release under three times their relaxation energy were off by a median factor of 10, and by up to 10⁵. The other 14 were off by a median factor of about 6,000, and by up to 10¹⁰ or more, nearly all too low, as were all 7 at attractive centres.", "barriers": "Missed. The cross-sections' own had a value for only 11, which missed by 0.02 eV on average, or as much as their size. Of the 16 classical barriers on the curves, 8 were under 0.1 eV, and the rest were 0.12 to 2.3 eV. So a high barrier or a small cross-section here doesn't show that the real capture is slow."}, "known_error": "A random sample, of 69 levels of 25 defects, was repeated in HSE06 in a cell about twice as large, at one k-point. In gaps over 2 eV the levels moved by 0.3% of the gap on average, the relaxation energies by 1.5% of their mean and the barriers by 5% of theirs. In narrower gaps those were 1.3%, 7% and 27%, the last mostly in a few cases. Cross-sections typically moved under twofold, but at worst by over 10⁵ (in Ge). By the later, fuller set of those repeats, about one in nine distances between the minima, and one in seven Huang–Rhys factors, moved by 10% or more. Searching 26 crossings in all coordinates changed their barriers by about 20% of their mean, and lowered 5 by over 0.1 eV. In a small cell, VASP's HSE06 repeated 172 sums of the two relaxation energies to 0.3% of their mean in the wider gaps, and to 0.5% in the narrower. In one more it ended in another electronic state, and was 55% higher. A barrier that rests on an extended curve is rough. Searching 47 defects again, with three times the random moves, found a state that was over 0.1 eV lower at 5 of their 154 stable charges (3%), all in oxides.", "definitions": "Q is the mass-weighted distance along the straight line from the higher charge's minimum (x = 0) to the lower's (x = 1). A charge's relaxation energy is its energy at the other's structure above its own minimum. Its phonon energy is from the cell's curvature along Q about that minimum, and its Huang–Rhys factor counts the phonons in its relaxation. A barrier on the curves is the least classical energy at which the two states meet, with the carrier at its band's edge. Tunnelling or a crossing off the line can make a real activation energy far lower, and a repulsive centre's field adds to it. Marcus's is (released − λ)²/4λ, for the mean relaxation energy λ, where the two are within twofold. A capture is inverted if it releases more than the final charge's relaxation energy. Light's energies are vertical ones, between the level and that band's edge. They're given where they lie in the gap and both charges keep the carrier on the defect, and don't show that it glows. A width is at half height, for a Gaussian. It takes one vibration along the line for all those in the cell, and so is narrower than they would give wherever soft and stiff ones both take part. A cross-section is for direct capture by many phonons alone, into one final structure, and is the coefficient over √(3kT/m), with the density-of-states mass. It leaves out capture through excited or hydrogen-like states, other vibrations, Auger capture and light, so a real one can be far larger. The carrier is taken to be in its band, though many oxides trap holes by themselves. A host's atom between the sites, with an empty site beside it, has sometimes just swung aside by about 1 Å, with its bonds whole. A small v is a vacancy.", "notes_with_values_in_HSE06_unless_they_name_another_method": ["Some of these results are doubtful; see the notes after them."], "band_gap_eV": {"HSE06": 3.02, "DD-r²SCAN": 4.08, "HISS": 4.04, "r²SCAN": 1.79}, "level_above_valence_band_eV": {"HSE06": 0.49, "DD-r²SCAN": 0.99, "HISS": 0.89, "r²SCAN": -0.12}, "distance_between_the_minima_u½Å": {"HSE06": 2.91, "DD-r²SCAN": 2.99, "HISS": 3.02, "r²SCAN": 1.31}, "longest_move_of_an_atom_Å": {"HSE06": 0.26, "DD-r²SCAN": 0.26, "HISS": 0.26, "r²SCAN": 0.07}, "part_of_each_relaxation_energy_from_ions_beyond_the_cell_eV": 0.26, "states": [{"charge": 1, "net_spin_μB": 1, "structure_in_HSE06": "One S lies on a 4-fold site of O, with 1 Ga at 2.28 Å, 3 In at 2.50 to 2.56 Å and 1 O at 2.61 Å.", "relaxation_is_a_rough_one_from_an_extended_curve_in": "HSE06 and r²SCAN", "relaxation_energy_eV": {"HSE06": 0.71, "DD-r²SCAN": 0.77, "HISS": 0.85, "r²SCAN": 0.3}, "phonon_energy_meV": {"HSE06": 22, "DD-r²SCAN": 24, "HISS": 25, "r²SCAN": 19}, "Huang_Rhys_factor": {"HSE06": 24.0, "DD-r²SCAN": 25.0, "HISS": 28.0, "r²SCAN": 5.9}}, {"charge": 0, "net_spin_μB": 0, "structure_in_HSE06": "One S lies on a 4-fold site of O, with 1 Ga at 2.24 Å and 3 In at 2.45 to 2.47 Å.", "relaxation_energy_eV": {"HSE06": 1.03, "DD-r²SCAN": 1.12, "HISS": 1.17, "r²SCAN": 0.42}, "phonon_energy_meV": {"HSE06": 28, "DD-r²SCAN": 29, "HISS": 29, "r²SCAN": 28}, "Huang_Rhys_factor": {"HSE06": 31.0, "DD-r²SCAN": 34.0, "HISS": 35.0, "r²SCAN": 9.4}}], "electron_capture": {"reaction": "S_O(+1) + e⁻ → S_O(0)", "centre": "attractive", "energy_released_eV": {"HSE06": 2.53, "DD-r²SCAN": 3.1, "HISS": 3.16, "r²SCAN": 1.91}, "Marcus's_barrier_eV": {"HSE06": 0.79, "DD-r²SCAN": 1.22, "HISS": 1.14, "r²SCAN": 1.66}, "emitted_light_eV": {"HSE06": 1.5, "DD-r²SCAN": 1.98, "HISS": 1.99, "r²SCAN": 1.49}, "its_width_at_0_K_eV": {"HSE06": 0.49, "DD-r²SCAN": 0.51, "HISS": 0.52, "r²SCAN": 0.37}, "absorbed_light_that_frees_the_carrier_eV": {"DD-r²SCAN": 3.87, "HISS": 4.01}, "doubts_on_the_cross_section": "An attractive centre often captures much faster through its hydrogen-like states.", "direct_multiphonon_cross_section_at_300_K_cm²": {"HSE06": 1.6e-20, "DD-r²SCAN": 3.4e-23, "HISS": 3.4e-23}, "its_range_among_the_hybrids_in_decades": 2.7, "in_HSE06": {"coupling_eV_per_u½Å": 0.0075, "coupling_taken_at": "S_O(+1)", "Sommerfeld_factor_at_300_K": 6.9, "coefficient_at_300_K_cm³_per_s": 3.6e-13, "cross_section_cm²": {"150 K": 4.9e-22, "450 K": 1.6e-19}, "its_activation_energy_near_300_K_eV": 0.15}}, "hole_capture": {"reaction": "S_O(0) + h⁺ → S_O(+1)", "centre": "neutral", "energy_released_eV": {"HSE06": 0.49, "DD-r²SCAN": 0.99, "HISS": 0.89, "r²SCAN": -0.12}, "barrier_rests_on_an_extended_curve_in": "HSE06 and DD-r²SCAN", "barrier_on_the_curves_eV": {"HSE06": 0.02, "DD-r²SCAN": 0.01, "HISS": 0.0}, "Marcus's_barrier_eV": {"HSE06": 0.04, "DD-r²SCAN": 0.0, "HISS": 0.0, "r²SCAN": 0.16}, "emitted_light_eV": {"DD-r²SCAN": 0.22}, "absorbed_light_that_frees_the_carrier_eV": {"HSE06": 1.52, "DD-r²SCAN": 2.11, "HISS": 2.05, "r²SCAN": 0.3}, "doubts_on_the_cross_section": "A value over 2.1e-14 cm² passes what s-wave scattering allows at 300 K, so it only shows that the capture is very fast.", "direct_multiphonon_cross_section_at_300_K_cm²": {"HSE06": 9.5e-15, "DD-r²SCAN": 1.6e-14, "HISS": 2.2e-14}, "its_range_among_the_hybrids_in_decades": 0.4, "in_HSE06": {"coupling_eV_per_u½Å": 0.023, "coupling_taken_at": "S_O(+1)", "Sommerfeld_factor_at_300_K": 1.0, "coefficient_at_300_K_cm³_per_s": 7.7e-08, "cross_section_cm²": {"150 K": 1.3e-14, "450 K": 7.6e-15}, "its_activation_energy_near_300_K_eV": -0.01}}, "agreement_between_methods": {"the_level_lies": {"in the gap's lower half": "HSE06, DD-r²SCAN and HISS", "outside the gap": "r²SCAN"}, "the_lower_barrier_on_the_curves_is": {"the hole's": "HSE06, DD-r²SCAN, HISS and r²SCAN"}, "the_electron's_capture_is": {"inverted": "HSE06, DD-r²SCAN, HISS and r²SCAN"}, "the_hole's_capture_is": {"not inverted": "HSE06 and r²SCAN", "inverted": "DD-r²SCAN and HISS"}, "range_of_λ_among_the_hybrids_as_percent_of_its_mean": 15}, "atoms_in_HSE06": {"orbital_that_takes_the_carrier": "By Löwdin's projections at x = 0.5 and one k-point, which can make like atoms differ, it has 40% on S1 (mostly p), 20% on O1 (mostly p) and 11% on O3 (mostly p), and 5% on the half of the atoms that is furthest from the defect.", "bonds_and_near_distances_that_change_most_Å_from_+1_to_0": ["S1–O1 2.61 → 2.95", "Zn2–O1 2.527 → 2.224", "In3–S1 2.557 → 2.466", "In2–S1 2.539 → 2.451", "Zn1–O3 2.020 → 1.969", "O5–Ga2 2.205 → 2.158", "Ga1–O2 1.880 → 1.925"], "columns": "atom | place at x = 0, in Å from the defect's middle | move to x = 1, in Å | moments at x = 0 and 1, in μB | Bader charges likewise", "nearest_atoms": ["S1 | 0.00 0.00 0.00 | 0.01 -0.10 -0.04 | 0.42 0.00 | -0.72 -1.00", "Ga1 | 0.04 -0.20 2.27 | -0.01 0.11 -0.07 | 0.01 0.00 | 1.92 1.90", "In1 | 0.03 1.96 -1.55 | 0.00 -0.04 0.11 | 0.01 0.00 | 1.92 1.90", "In2 | 1.80 -1.06 -1.44 | -0.04 -0.02 -0.01 | 0.02 0.00 | 1.92 1.90", "In3 | -1.78 -1.08 -1.48 | 0.05 -0.01 0.01 | 0.02 0.00 | 1.92 1.90", "O1 | -0.02 1.70 1.97 | 0.00 0.13 0.22 | 0.28 0.00 | -1.19 -1.33", "O2 | 1.68 -1.10 2.18 | -0.01 0.02 0.00 | 0.00 0.00 | -1.33 -1.33", "O3 | 0.04 -1.95 -2.28 | 0.00 -0.10 -0.07 | 0.10 0.00 | -1.26 -1.31", "O4 | -1.66 0.89 -2.35 | 0.00 0.01 0.00 | 0.01 0.00 | -1.30 -1.31", "Zn1 | 0.01 -2.01 -4.30 | 0.01 -0.01 -0.02 | 0.01 0.00 | 1.36 1.35", "Zn2 | 0.06 1.87 4.49 | -0.02 0.03 -0.08 | 0.01 0.00 | 1.35 1.36", "O5 | -1.72 -1.10 -4.60 | 0.00 0.01 -0.03 | 0.00 0.00 | -1.34 -1.35", "O6 | -1.62 2.71 3.95 | -0.07 0.05 0.09 | 0.02 0.00 | -1.32 -1.34", "Ga2 | -1.69 -1.07 -6.81 | 0.00 0.00 0.02 | 0.00 0.00 | 1.99 1.99"]}, "curves_in_HSE06": {"columns": "x | Q in u½Å | the cell's energy in eV above its own minimum, of S_O(+1) | of S_O(0). Brackets mark a point that the curve leaves out, as one charge's electrons are changing their state there or before it, and a dash one that wasn't obtained.", "points": ["-2.01 | -5.85 | 2.530 | –", "-1.51 | -4.40 | 1.415 | (4.499)", "-1.03 | -3.00 | 0.623 | 3.113", "-0.54 | -1.57 | 0.161 | 1.814", "0.00 | 0.00 | 0.000 | 0.769", "0.25 | 0.73 | 0.030 | 0.434", "0.50 | 1.46 | 0.116 | 0.194", "0.75 | 2.18 | 0.250 | 0.049", "1.00 | 2.91 | (0.414) | 0.000", "1.42 | 4.15 | (0.682) | 0.146", "1.85 | 5.40 | – | 0.618", "2.26 | 6.59 | – | 1.430", "2.66 | 7.74 | – | 2.648"]}, "host_crystal": {"primitive_cell_Å": ["6.6346 0.0248 0.0275", "-1.6479 2.8543 0.0000", "1.6985 0.9806 8.6074"], "supercell_matrix": [[-2, -3, 1], [0, 3, -1], [-1, -3, -1]], "nearest_image_Å": 13.2, "means_over_directions_in_r²SCAN": {"optical_permittivity": 4.05, "static_permittivity": 11.9, "mean_longitudinal_optical_phonon_meV": 70}, "masses_of_one_band_and_valley_in_HSE06": {"electron": {"density_of_states": 0.25, "harmonic_mean": 0.25}, "hole": {"density_of_states": 2.1, "harmonic_mean": 1.7}}}, "notes_on_the_results": {"notes_with_values_in_HSE06_unless_they_name_another_method": ["This S_O(+1) lies 0.19 eV above the lowest that was found at that charge, which lies on site 3 of O's 4 kinds (2 Ga and 2 Zn at a mean 2.03 Å in the crystal). The level between the two charges' lowest states, which needs a change of site, is at 0.68 eV from the valence band's edge.", "S_O(+1) is never the lowest charge (a negative U), by at least 0.42 eV: +6 and 0 are equal at 1.10 eV from the valence band's edge, though their lowest states and its own aren't all on one kind of site.", "In DD-r²SCAN the carrier changes its orbital on the defect between the minima. The curves keep to one orbital, so barriers beyond that change are less sure.", "In r²SCAN an atom ended over 0.25 Å from its start, so the values are for another structure than HSE06's.", "In r²SCAN the level lies outside the gap, so one of the two charges would give up its carrier to a band."]}, "run_times": ["HSE06 relaxation and search for lower electronic states in our DFT code, 4 runs (168 atoms): 23 to 36 s each on one H200.", "HSE06 in our DFT code: both charges' relaxations, the points of both curves, and the searches for lower electronic states (168 atoms): 209 s on one H200.", "HSE06 relaxation of the perfect supercell, and band edges in the primitive cell, in our DFT code (168 atoms): 20 s on one H200.", "HSE06 electron–phonon couplings with the band edges in our DFT code (168 atoms): 134 s on one H200.", "DD-r²SCAN in our DFT code: both charges' relaxations, the points of both curves, and the searches for lower electronic states (168 atoms): 351 s on one H200.", "DD-r²SCAN relaxation of the perfect supercell, and band edges in the primitive cell, in our DFT code (168 atoms): 27 s on one H200.", "HISS in our DFT code: both charges' relaxations, the points of both curves, and the searches for lower electronic states (168 atoms): 281 s on one H200.", "HISS relaxation of the perfect supercell, and band edges in the primitive cell, in our DFT code (168 atoms): 41 s on one H200.", "r²SCAN in our DFT code: both charges' relaxations, the points of both curves, and the searches for lower electronic states (168 atoms): 989 s on 32 vCPUs (Intel Xeon).", "r²SCAN relaxation of the perfect supercell, and band edges in the primitive cell, in our DFT code (168 atoms): 18 s on 32 vCPUs (AMD EPYC)."]}